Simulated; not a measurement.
{"subject": "Diffusion of one Mg adatom on 4H-SiC(0001), with one H on each top Si atom", "series": ["Adatoms on 4H-SiC(0001), with one H on each top Si atom, in which the adatom changes"], "substrate": "The cell has C₄₈H₂₄Si₄₈ and one adatom, in 10.65 × 10.65 Å at 120°, and is 26.3 Å high. The slab was cut from the bulk crystal, with 4 bilayers and an H-capped back. The lowest bilayer and its H are held. Its lattice constants are r²SCAN+rVV10's. It ends on a hexagonally stacked bilayer, which is one of this polytype's two sorts of terrace. The clean slab was relaxed in each semilocal method, also from one random shake, which found nothing lower by over 0.02 eV.", "method": {"r²SCAN+rVV10": "Plane-wave PAW in the DFT code, with a cutoff of 510 eV (the middle of a smooth one), 2 × 2 k-points centred on Γ, Gaussian smearing of 0.01 eV extrapolated to zero, and a dipole correction. Spin is collinear, with a free moment. Each site and saddle is converged to 0.03 eV/Å on DFT's own forces, and each saddle's DFT curvature along its path is negative or nearly zero, unless a doubt says otherwise. Forces had an SCF tolerance of 1e-6 eV an atom, which is looser than the default. Each energy had the default, and the program's search for lower electronic states.", "rev-vdW-DF2": "Converged in the same way in the same cell, with a cutoff of 510 eV. Its points began at r²SCAN+rVV10's, and it had no search of its own for other sites or paths.", "PBEsol": "Converged in the same way in the same cell, with a cutoff of 510 eV. r²SCAN+rVV10's points didn't give its barriers, so it had a search of its own, from those paths.", "HSE06+D3(BJ)": "Single points on r²SCAN+rVV10's structures, at 510 eV, with the search for lower electronic states. D3 has its published weights, under which its coefficients can jump along a path, so the barriers are HSE06's without it. Only each route's highest saddle was repeated.", "search": "The learned potential PET-MAD-S v1.6.0, corrected to this case's 24 r²SCAN+rVV10 points, proposed the structures. From 6 unlike places it found 3 sites and traced 2 paths between sites. Exchange with the surface's atoms isn't covered. Every energy here is DFT's, but which sites a saddle joins, and the stability of each point in other directions, rest on that corrected potential. Two uncorrected potentials also relaxed starts on and between the surface's caps. DFT tried 4 proposals of theirs, which gave no site under the lowest until then. Routes that stop at a minimum beneath the surface weren't sought.", "left_out": "The energies have no zero-point or thermal part, and no spin–orbit coupling. The cell is neutral, and the surface has no defects but those named."}, "known_errors": ["Against 87 measured barriers on flat faces, mostly of metals, r²SCAN+rVV10's median error is 26% (0.08 eV), more often too high than too low, which misses our mark of 20%. Between cases that share an adatom or a substrate and differ by over 0.1 eV, it has the right order in 169 of 186 pairs, with a mean error of 47% of the mean difference. The measurements have errors too, and those of different laboratories sometimes differ severalfold. Only 9 of them aren't on metals (Ge(001), Si(001), TiO2(110), graphene), and there the median error is 31% (0.09 eV), or 26% in PBEsol.", "Against 26 measured adsorption energies of metal atoms, nearly all on metals, r²SCAN+rVV10's median error is 26% (0.53 eV; always guessing the measured median gives 15%), and it binds too strongly in 21. That misses our mark of 10%.", "A harder search from other starts, begun on another potential, was made for 19 random cases of this sort (4 slower ones, on the less symmetric faces above all, had not ended, and may do worse). It changed 1 of 18 barriers by over 0.03 eV (+0.12 eV), and 3 more had a value in only one of the searches. Rearranged structures are only met by chance, and it met one over 0.1 eV below the usual search's lowest in 4 of those cases. In one its lowest site was 0.1 eV (3%) lower.", "Thicker or wider slabs of this sort weren't tried with an adatom."], "meanings": "An adsorption energy is from the clean slab and the free atom, and is negative where the atom binds. A barrier for hopping is the highest saddle on the lowest route that was found from the adatom's lowest site to a copy of it, less that site's energy. A structure counts as rearranged, and not as a site, if an atom of the slab has left its place, or if the adatom lies over 2 Å below where it would touch the slab from above (by covalent radii). Hydrogen isn't counted in that height, and at a site the hydrogens may have turned, and one may have left its atom, by up to 4.2 Å.", "doubts": ["Some of these results are doubtful; see the notes after them."], "energies_eV": {"barrier for hopping, in the easiest direction": {"r²SCAN+rVV10": 0.007, "rev-vdW-DF2": 0.007, "PBEsol": 0.007, "HSE06": 0.004}, "adsorption energy at the search's lowest site": {"r²SCAN+rVV10": -0.102, "rev-vdW-DF2": -0.125, "PBEsol": -0.064, "HSE06+D3(BJ)": -0.259}, "adsorption energy in a structure with a surface bond to H opened": {"r²SCAN+rVV10": -0.265, "rev-vdW-DF2": -0.099, "PBEsol": -0.204}}, "agreement_between_methods": ["The barrier for hopping spans 0.003 eV among these 4 methods.", "The adsorption energy spans 0.195 eV among these 4 methods, or 142% of their mean size.", "The adsorption energy in a structure with a surface bond to H opened spans 0.166 eV among these 3 methods, or 88% of their mean size.", "They agree on the sign of each energy that more than one of them gives."], "rates_per_second": {"about": "At 25, 100, 250 and 400 °C, for crossing one copy of that saddle from the site that its barrier counts from, by transition-state theory with no tunnelling or recrossing. The prefactors haven't been checked against measurements, and an error of 0.1 eV in a barrier changes a rate 49-fold at 25 °C and 5.6-fold at 400 °C.", "hopping, in the easiest direction": {"prefactor": "6.2e12, 7.8e12, 1.1e13, 1.4e13 (assumed to be kT/h, so these rates may be tenfold off or more)", "note": "The barrier is under 3 kT from 25 °C in r²SCAN+rVV10, rev-vdW-DF2, PBEsol and HSE06. The motion is then no longer by separate hops, and the rate is only a scale.", "r²SCAN+rVV10": "4.7e12, 6.3e12, 9.3e12, 1.2e13", "rev-vdW-DF2": "4.7e12, 6.3e12, 9.3e12, 1.2e13", "PBEsol": "4.7e12, 6.3e12, 9.3e12, 1.2e13", "HSE06": "5.3e12, 6.9e12, 1.0e13, 1.3e13", "fastest_over_slowest": "1.1, 1.1, 1.1, 1.1"}}, "routes_in_r²SCAN+rVV10": {"barrier for hopping, in the easiest direction": "Routes of this height span the whole plane. On the corrected potential one of them has 3 moves, of 0.9, 1.6 and 0.8 Å, and advances by (2.7, -1.5) Å."}, "sites_and_saddles_in_r²SCAN+rVV10": {"lowest site": {"nearest_neighbours_A": "1 H at 3.50, 1 H at 3.52, 1 H at 3.54", "height_over_the_clean_slab's_outermost_atom_A": 3.04, "most_displaced_atom_of_the_slab": "H, by 0.01 Å", "adatom's_Bader_charge_e": 0.04, "adatom's_Hirshfeld_moment_muB": 0.0, "highest_filled_and_lowest_empty_level_at_the_sampled_k_points_from_the_vacuum_eV": {"r²SCAN+rVV10": [-4.78, -3.35], "HSE06+D3(BJ)": [-5.01, -3.14]}, "atoms_around_the_adatom_A": "Mg 0.00 0.00 0.00; H 0.89 1.48 -3.04; H -1.77 -0.05 -3.04; H 0.89 -1.59 -3.04; H -1.77 3.02 -3.04; H 3.54 -0.05 -3.04; H -1.77 -3.12 -3.04"}, "saddle of the hop": {"energy_over_the_lowest_site_eV": 0.007, "nearest_neighbours_A": "1 H at 3.18", "height_over_the_clean_slab's_outermost_atom_A": 3.16, "most_displaced_atom_of_the_slab": "Si, by 0.01 Å", "adatom's_Bader_charge_e": 0.04, "adatom's_Hirshfeld_moment_muB": 0.0, "highest_filled_and_lowest_empty_level_at_the_sampled_k_points_from_the_vacuum_eV": {"r²SCAN+rVV10": [-4.78, -3.34], "HSE06+D3(BJ)": [-5.01, -3.14]}, "adatom's_rough_share_of_the_motion_along_the_path": 1.0, "atoms_around_the_adatom_A": "Mg 0.00 0.00 0.00; H -0.16 -0.24 -3.17; H 2.50 1.30 -3.16; H -0.16 2.83 -3.16; H 2.50 -1.77 -3.16; H -2.82 1.30 -3.16"}, "other site 1": {"energy_over_the_lowest_site_eV": 0.003, "nearest_neighbours_A": "1 H at 3.22, 1 H at 3.79, 1 H at 3.84", "height_over_the_clean_slab's_outermost_atom_A": 3.06, "most_displaced_atom_of_the_slab": "Si, by 0.01 Å", "adatom's_Bader_charge_e": 0.04, "adatom's_Hirshfeld_moment_muB": 0.0, "highest_filled_and_lowest_empty_level_at_the_sampled_k_points_from_the_vacuum_eV": {"r²SCAN+rVV10": [-4.78, -3.35]}, "atoms_around_the_adatom_A": "Mg 0.00 0.00 0.00; H 0.44 -0.88 -3.06; H 0.44 2.20 -3.06; H -2.22 0.66 -3.06; H 3.10 0.66 -3.06; H -2.22 -2.41 -3.06"}, "structure with a surface bond to H opened": {"found": "Apart from the search, by a relaxation that began with the atom inside such a bond. Here one Si–H bond has gone from 1.49 to 4.32 Å, with that H 1.70 Å from the adatom. Any other method relaxed this structure.", "nearest_neighbours_A": "1 H at 1.70, 1 Si at 2.62", "height_over_the_clean_slab's_outermost_atom_A": 1.16, "most_displaced_atom_of_the_slab": "H, by 2.96 Å, with its neighbours 1 Mg at 1.70 Å", "adatom's_Hirshfeld_moment_muB": 0.0, "atoms_around_the_adatom_A": "Mg 0.00 0.00 0.00; H 0.31 0.00 1.67; Si -0.55 0.00 -2.56; H 2.05 -1.48 -1.17; H 2.05 1.48 -1.17; H -0.56 -3.05 -1.16; H -0.56 3.06 -1.16; C 1.21 0.00 -3.30; Si 2.09 -1.52 -2.68; Si 2.09 1.52 -2.68; H -3.21 -1.54 -1.16; H -3.21 1.54 -1.16; C -1.45 -1.53 -3.27; C -1.45 1.54 -3.27; Si -0.57 -3.07 -2.65; Si -0.57 3.07 -2.65"}}, "in_the_other_searches": {"PBEsol": {"lowest site": {"nearest_neighbours_A": "1 H at 3.25, 2 H at 3.26", "size_of_the_adatom's_moment_muB": 0.0}, "saddle of the easiest hop": {"nearest_neighbours_A": "1 H at 3.10, 2 H at 3.67", "size_of_the_adatom's_moment_muB": 0.0}}}, "clean_surface": {"band_edges_on_a_Γ_centred_3x3_mesh_from_the_vacuum_eV": {"r²SCAN+rVV10": [-6.13, -3.29], "HSE06+D3(BJ)": [-6.49, -3.07]}, "the_same_at_the_k_points_of_the_adatom's_runs,_which_can_miss_the_edges": {"r²SCAN+rVV10": [-6.13, -3.29], "HSE06+D3(BJ)": [-6.49, -3.07]}}, "free_atom": {"moment_muB": {"r²SCAN+rVV10": 0.0, "rev-vdW-DF2": 0.0, "PBEsol": 0.0, "HSE06+D3(BJ)": 0.0}}, "notes_on_the_results": {"doubts": ["The search's lowest site opens no bond of the surface's caps. A separate start, with the atom inside one of the surface's bonds to H, ended with one Si–H bond open, 0.16 eV lower in r²SCAN+rVV10. So any barriers are those of a metastable adatom (though in rev-vdW-DF2 the search's site stays the lower), and the barrier to that reaction wasn't calculated.", "A barrier this small isn't resolved, and says only that the surface is flat to within about 0.01 eV."]}, "run_times": ["r²SCAN+rVV10 relaxation of a clean slab (120 atoms): 69 s on 16 vCPUs (AMD EPYC).", "search for sites and paths on the learned potential PET-MAD-S v1.6.0 (121 atoms): 138 s on 16 vCPUs (AMD EPYC).", "r²SCAN+rVV10 single points that steer the search in the DFT code, 8 runs (121 atoms): 8 to 22 s each on one H100.", "search for sites and paths on the learned potential PET-MAD-S v1.6.0, corrected to the DFT points so far, 10 runs (121 atoms): 79 to 201 s each on 16 vCPUs (AMD EPYC, Intel Xeon).", "r²SCAN+rVV10 points that settle a minimum, and its search for lower states, in the DFT code, 6 runs (121 atoms): 27 to 50 s each on one H100.", "r²SCAN+rVV10 points that settle a saddle, and its search for lower states, in the DFT code, 4 runs (121 atoms): 32 to 46 s each on one H100.", "search for sites between the caps, on the learned potential PET-MAD-S v1.6.0 (121 atoms): 87 s on 16 vCPUs (AMD EPYC).", "search for sites between the caps, on the learned potential PET-OMat-S v1.0.0 (121 atoms): 48 s on 16 vCPUs (AMD EPYC).", "r²SCAN+rVV10 single point of a clean slab, with the search for lower states, in the DFT code (120 atoms): 82 s on 16 vCPUs (AMD EPYC).", "r²SCAN+rVV10 states of a free atom in the DFT code (1 atoms): 47 s on 8 vCPUs (AMD EPYC).", "r²SCAN+rVV10 single point of a clean slab, for its band edges, in the DFT code (120 atoms): 12 s on one H200.", "rev-vdW-DF2 relaxation of a clean slab, 2 runs (120 atoms): 32 to 186 s each on 16 vCPUs (Intel Xeon, Intel Xeon 6975P-C).", "rev-vdW-DF2 points that settle a minimum, and its search for lower states, in the DFT code, 4 runs (121 atoms): 21 to 37 s each on one H100.", "PBEsol relaxation of a clean slab, 2 runs (120 atoms): 14 to 62 s each on 16 vCPUs (AMD EPYC, Intel Xeon 6975P-C).", "PBEsol points that settle a minimum, and its search for lower states, in the DFT code, 5 runs (121 atoms): 24 to 39 s each on one H100.", "r²SCAN+rVV10 single points for the adatom's vibrations in the DFT code, 2 runs (121 atoms): 15 s each on one H100.", "rev-vdW-DF2 single point of a clean slab, with the search for lower states, in the DFT code (120 atoms): 129 s on 16 vCPUs (Intel Xeon).", "rev-vdW-DF2 states of a free atom in the DFT code (1 atoms): 17 s on 8 vCPUs (AMD EPYC).", "rev-vdW-DF2 points that settle a saddle, and its search for lower states, in the DFT code, 2 runs (121 atoms): 28 to 36 s each on one H100.", "PBEsol single point of a clean slab, with the search for lower states, in the DFT code (120 atoms): 102 s on 16 vCPUs (Intel Xeon).", "PBEsol states of a free atom in the DFT code (1 atoms): 8 s on 8 vCPUs (AMD EPYC).", "PBEsol points that settle a saddle, and its search for lower states, in the DFT code, 3 runs (121 atoms): 46 to 62 s each on one H100.", "PBEsol single points that steer the search in the DFT code (121 atoms): 9 s on one H100.", "HSE06+D3(BJ) single point of a clean slab, with the search for lower states, in the DFT code (120 atoms): 382 s on 32 vCPUs (AMD EPYC).", "HSE06+D3(BJ) states of a free atom in the DFT code (1 atoms): 50 s on 8 vCPUs (AMD EPYC 9755).", "HSE06+D3(BJ) single point of a clean slab, for its band edges, in the DFT code (120 atoms): 96 s on 32 vCPUs (AMD EPYC 9755).", "HSE06+D3(BJ) single points, with the search for lower states, in the DFT code (121 atoms): 40 s on one H100."]}